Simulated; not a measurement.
{"material": "amorphous Ge₃₄Sn₁₃Se₅₃", "family": "selector and phase-change alloys", "design": {"base": "Se", "second": "Ge", "second_percent": 34, "third": "Sn", "third_percent": 13, "fourth": null, "fourth_percent": 0}, "nominal_atomic_percent": {"Ge": 34.0, "Se": 53.0, "Sn": 13.0}, "method": "A learned potential (a NEP) cooled 6 melts of about 100 atoms (starting temperature 1200 K) at 0.7 K/ps, under 0.3 GPa, and another, PET-MAD, annealed them. r²SCAN+rVV10 then relaxed each glass's atoms and volume at 0 K. The melts were cooled under a load, which was chosen to bring six trial glasses near their measured densities. So fast a quench leaves more disorder than a real glass has, and the composition may really crystallise or unmix. The cells were relaxed in r²SCAN+rVV10 at one k-point, without spin, first by VASP and then more tightly by our DFT code, which moved a cell's atoms by up to 0.83 Å. The density, the neighbours, the spectrum and HSE06's levels are our DFT code's, of the cells as it left them. The moduli, the formation energy and any dielectric constant are VASP's, of the cells as VASP had left them. A cell counts as relaxed if no force is over 0.15 eV/Å. A learned potential proposes how the ions follow a strain or a field, and directions in which it slides are pinned. That can leave one cell's modulus a fifth too high. The moduli are Voigt's averages, an upper bound. Neighbours are counted within 0.4 Å of the sum of their covalent radii but not across four-membered rings, and their means are over the atoms. The mean bond length averages each kind of bond's median. The formation energy is from the elements' crystals and molecules, whose runs had their own cutoff and k-meshes, with no correction. The electrons' responses are plain r²SCAN's. The spectrum is our DFT code's, of independent electrons on a 2×2×2 mesh, with the empty bands raised by HSE06's shift. Tauc's line is fitted where α is 100,000 to 400,000 per cm. The index is at 1550 nm, from that spectrum alone. The index leaves out the defects' absorption, below the Tauc gap or under 0.25 eV in r²SCAN. From that cut up to the foot of the range of Tauc's fit, or to 0.2 eV above the cut if that is higher, ε₂ is capped by a curve of Tauc's form, (1 − cut/E)², which is scaled to meet the spectrum there, so that ε₂ falls to zero with no step. That shape is a choice. The index's standard error holds the cut and the cap still. A nearly gapless cell's index can be a fifth from the others'. In plain r²SCAN the mean gap of the cells is 0.72 eV at Γ, but 0.59 eV on the spectrum's mesh, so a gap at Γ can overstate a cell's band gap.", "check_against_measurements": {"summary": "Against measurements on chalcogenide films and glasses, this method's mean error, and its root-mean-square error in a change, were: density 3% low and 4% (32 cases, and 1 with no value); Young's modulus 14% low and 20% (32 cases); index 7% high and 11% (18 cases); dielectric constant κ 4% high and 24% (8 cases, and 2 with no value); Tauc gap 22% low and 29% (27 cases). Over amorphous materials of all sorts, they were 1% high and 2% for 50 bond lengths, and 1% high and 13% for 53 coordination numbers. Between like materials the Tauc gap did no better than predicting no change. There were too few cases to judge dielectric constant κ. No formation energy or thermal conductivity was compared. The check didn't have the cap on the spectrum, or our DFT code's relaxation, spectra and levels, so the errors with those are untested.", "properties": {"density": {"bar": "met", "least_change_taken_as_resolved": "10%"}, "Young's modulus": {"bar": "missed, with an error in a change of 20%, against a bar of 13% and 44% for predicting no change", "least_change_taken_as_resolved": "22%"}, "refractive index": {"bar": "missed, with an error in a change of 11%, against a bar of 3.5% and 22% for predicting no change", "least_change_taken_as_resolved": "13%"}, "mean bond length": {"bar": "missed, with an error in a change of 2.7% among films, against a bar of 2% and 22% for predicting no change", "least_change_taken_as_resolved": "4%"}, "mean coordination number": {"bar": "missed, with an error in a change of 13% (15% among films), against a bar of 10% and 69% for predicting no change", "least_change_taken_as_resolved": "17%"}}, "failed": {"Tauc gap, between like materials": "an error in a change of 29%, against a bar of 9% and 24% for predicting no change"}}, "density_g_per_cm3": {"mean": 4.971, "standard_error": 0.016, "cells": 6}, "youngs_modulus_gpa": null, "refractive_index": {"mean": 3.34, "standard_error": 0.037, "cells": 6}, "static_dielectric_constant": {"mean": 24.243, "standard_error": 1.038, "cells": 3}, "tauc_gap_ev": {"mean": 0.998, "standard_error": 0.045, "cells": 6}, "mean_coordination": {"mean": 2.92, "standard_error": 0.027, "cells": 6}, "mean_bond_length_angstrom": {"mean": 2.554, "standard_error": 0.006, "cells": 6}, "formation_energy_ev_per_atom": {"mean": -0.209, "standard_error": 0.002, "cells": 6}, "reuss_lower_bound_on_youngs_modulus_gpa": null, "neighbours": {"Ge": {"Ge": {"number": 0.696, "median_distance_angstrom": 2.559}, "Se": {"number": 2.833, "median_distance_angstrom": 2.45}, "Sn": {"number": 0.074, "median_distance_angstrom": 2.903}}, "Se": {"Ge": {"number": 1.818, "median_distance_angstrom": 2.45}, "Sn": {"number": 0.667, "median_distance_angstrom": 2.81}}, "Sn": {"Ge": {"number": 0.192, "median_distance_angstrom": 2.903}, "Se": {"number": 2.718, "median_distance_angstrom": 2.81}}}, "spectrum": {"note": "Near and below the gap it includes the defect states that so fast a quench leaves. There one cell's transition can dominate, and so coarse a mesh can exaggerate it. Points that those lowest transitions dominate are left out.", "photon_energy_ev": [1.0, 1.5, 2.0, 2.5, 3.0, 3.5, 4.0], "epsilon_2": [0.627, 2.987, 5.778, 8.1, 9.822, 11.389, 12.476]}, "each_cells_hse06_gap_between_levels_at_gamma_ev": [1.246, 1.22, 1.247, 0.589, 1.062, 0.765], "hse06_shift_of_the_spectrum_ev": 0.349, "each_cells_refractive_index": [3.398, 3.288, 3.244, 3.492, 3.315, 3.3], "notes_on_the_results": {"why_null": "Values of youngs_modulus_gpa and reuss_lower_bound_on_youngs_modulus_gpa that aren't known to be sound are left out.", "remarks": ["Cell 4 gave no response to a field. As VASP had left it, its gap in r²SCAN is under 0.25 eV, which is too narrow for a finite field.", "HSE06's highest filled and lowest empty levels at Γ may be a defect's.", "HSE06's shift is how much further apart it puts the six levels on each side of the gap, on average, than r²SCAN does.", "Tauc's line is fitted to the cells' mean r²SCAN spectrum of independent electrons, raised by HSE06's shift, where α is 100,000 to 400,000 cm⁻¹.", "The cells that have a spectrum have a mean density of 4.971 g/cm³.", "The index depends on the place and the shape of its cut. With a linear ramp from 0.2 eV below the cut to 0.2 eV above it, in place of the cap, it would be 3.384."]}, "run_times": ["melt and quench on a learned NEP in LAMMPS, and an anneal on PET-MAD-S 1.6, 6 runs (100 atoms): 1,340 to 1,678 s each on 4 vCPUs (AMD EPYC).", "r²SCAN+rVV10 relaxation in our DFT code, 6 runs (100 atoms): 79 to 291 s each on 8 vCPUs (AMD EPYC, Intel Xeon).", "r²SCAN optical spectrum and HSE06 levels in our DFT code, 6 runs (100 atoms): 104 to 189 s each on 16 vCPUs (AMD EPYC, Intel Xeon)."]}